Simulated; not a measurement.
{"formula": "Rb3Cl2F", "space_group": "Immm", "property": "refractive index and optical absorption", "method": {"name": "r²SCAN+rVV10 by independent particles, moved to HSE06's gap, without excitons, local fields, phonons or spin–orbit coupling", "program": "dft", "known_error": "In our tests on 54 crystals with direct gaps over 1.2 eV, it missed the refractive index measured below the gap by 3% on average, while Abbe numbers were about a quarter too high, and absorption near the edge was often only half the measured."}, "notes": ["The onsets rest on HSE06's gap, which is too narrow in such halides, and leave out excitons, which lower a real edge and so take back part of that error. In our tests on five, that gap lay from 1.5 eV under the measured edge of absorption to 0.3 above it.", "The remaining notes are on the crystal's structure and ground state.", "The gap of a halide in r²SCAN+rVV10 is typically 25 to 35% too narrow, by our tests."], "structure": {"cell": {"a": 4.33, "b": 6.325, "c": 13.302}, "sites": [["Rb", "2a", 0, 0, 0], ["Rb", "4i", 0, 0, 0.3592], ["Cl", "4j", 0.5, 0, 0.1747], ["F", "2d", 0.5, 0, 0.5]], "relaxed_in": "r²SCAN+rVV10", "starting_structure": "a calculated one from the Alexandria database"}, "values": {"refractive_index_at_long_wavelengths": 1.53, "electronic_permittivity": 2.33, "refractive_index_at_589_nm": 1.54, "refractive_index_at_589_nm_by_polarisation": {"along a": 1.54, "along b": 1.54, "along c": 1.55}, "birefringence_at_long_wavelengths": 0.009, "birefringence_at_589_nm": 0.01, "abbe_number": 56, "onset_of_direct_absorption_at_1_per_μm_eV": 6.36, "onset_above_band_gap_eV": 0.05, "onset_of_direct_absorption_at_10_per_μm_eV": 7.42, "direct_absorption_at_589_nm_per_μm": 0, "efficiency_of_an_ideal_solar_cell_0.5_μm_thick_by_direct_absorption_percent": 0.0}, "ground_state": {"method": "r²SCAN+rVV10", "program": "dft", "energy_above_hull_meV_per_atom": 49, "magnetic_order": "none"}, "notes_on_the_results": {"notes": ["Every transition is moved up by 0.87 eV, which makes the least direct gap 6.31 eV, as in HSE06. That is also its band gap.", "The transition across r²SCAN+rVV10's least direct gap, at Γ, is allowed: its Kane energy 2|p|²/m is 2.78 eV, as a mean over polarisations (4.0 along a, 4.3 along b and 0.00 along c). That is summed over the 2 transitions within about 0.03 eV of the lowest.", "Some polarisation reaches 1 per μm at 6.33 eV, and at 6.53 eV all of them do, a spread of 0.19 eV. By axis, it is first reached at 6.33 eV along a, 6.35 eV along b and 6.53 eV along c.", "Up to 13 eV, the mean ε₂, smoothed by 0.1 eV, has peaks of 2.4 at 9.6 eV and 3.1 at 11.7 eV."]}, "run_times": {"this_property": ["HSE06 single point with band energies (6 atoms, 36 k-points, bands at 3 k-points): 11 s on 16 vCPUs (Intel Xeon).", "r²SCAN+rVV10 single point with independent-particle optics (6 atoms, 120 k-points, 60-point k-mesh for the optics, 57 bands, k·p interpolation between the k-points): 30 s on 4 vCPUs (Intel Xeon).", "r²SCAN+rVV10 single point with independent-particle optics (6 atoms, 120 k-points, 1 k-point for the optics, 19 empty bands): 33 s on 4 vCPUs (Intel Xeon).", "Together these used 7.1 vCPU-minutes."]}}